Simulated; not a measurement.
{"material": "amorphous Ti₀.₇Si₀.₃O₂ on monolayer WS₂", "family": "amorphous insulators on monolayer channels", "design": {"channel": "WS2", "host": "Ti", "guest": "Si", "share": 0.3, "nitrogen": 0}, "what": "one periodic stack of amorphous Ti₀.₇Si₀.₃O₂ and monolayer WS₂, with two interfaces", "formula": "Ti28W12H8O84S24Si12", "method": "A stack is periodic, with one perfect trigonal prismatic sheet of 12 formula units between the two faces of a film of the insulator. The film was melted and quenched alone by the learned potential PET-MAD, with every mass set to 25 u, and four hydrogens on each face, which extra anions balance (two H₂O in an oxide). Restraints kept it within 21 Å, the anions apart, and each hydrogen on an anion near its face. That potential, with D3's dispersion, laid the sheet on the film and set the stack's height. Then r²SCAN+rVV10 relaxed its atoms for up to about eight steps at Γ, and r²SCAN at one other k-point lined up the sheet and the film's middle by the potentials at their atoms. The insulator's edges are medians over 6 cells of the glass alone, which PET-MAD quenched and r²SCAN relaxed. They are from PBE0 with 1/ε∞ of exact exchange, in one snapshot of PET-MAD's zero-point and 300 K vibrations. The sheet is cut from the 2H crystal, as r²SCAN+rVV10 relaxes that. Its edges are the free sheet's in HSE06, each moved as spin–orbit coupling moves r²SCAN's. The code is our DFT code, but for the crystal, the spin–orbit shifts and the glass's ε∞, which are VASP's.", "check_against_measurements": {"summary": "This method failed its check, against 20 barriers for holes by photoemission on MoS₂ and WS₂ of one or more layers. A change of insulator was 1.31 eV off (root mean square), where 0.5 was allowed and predicting no change gives 1.28. The values were 1.0 eV off, and the worst, one each of TiO₂ and ZnO, 2.5 eV. Three changes of channel on silica were 0.95 eV off, against 0.57. Six conduction edges by internal photoemission were from 0.4 eV too low to 1.4 eV too high. These figures are from before hydrogen was tethered to the anions in the melt. The channel's gap, which the barrier for electrons subtracts, is unchecked, as are the density, the permittivity and the bonds.", "properties": {}}, "caveats": ["The barriers rest on the dipoles of the film's faces, which the potential and the assumed amount of hydrogen set, and the standard errors leave that out. The potential feels no long-range field, and nothing keeps a film unpolarised. So a stack's barriers are for the film's middle, between faces whose own can differ by 2 eV. An insulator that is grown on a sheet may meet it quite differently, and its screening of the sheet's gap isn't included.", "A stack has a gap if r²SCAN gives it over 0.3 eV at its one k-point. The others are averaged in, and the mean is unsound if they are the majority.", "By our own rule, a cell is partly crystallised if its cations' strongest Bragg peak is over half a perfect crystal's. Glassy ones have 0.15 to 0.4 of it, and some lie between.", "The hybrid's gaps of these glasses can miss those of real films by about 2 eV either way. Silica's is 9.9 eV against a measured 8.9 (Afanas'ev and Stesmans, 2000).", "The quick quench leaves defects in some films, such as molecules of water, or silicon with under four anions."], "this_stack": {"electron_barrier_ev": 0.477, "hole_barrier_ev": 3.332, "r2scan_gap_at_one_k_point_ev": 1.225}, "mean_of_all_stacks": {"electron_barrier_ev": 0.587, "hole_barrier_ev": 3.224, "percent_with_a_gap": 100.0}, "partly_crystallised": false, "strongest_bragg_peak_of_the_cations": 0.201, "closest_pair_across_without_hydrogen": {"atoms": "S–O", "angstrom": 2.96}, "hydrogens_on_no_anion": 0, "oxygens_with_two_or_more_hydrogens": 1, "silicons_with_under_four_anions": 0, "quench_ps": 13.8, "structure_from_learned_potential": {"lattice_angstrom": [[10.97, 0.0, 0.0], [-5.485, 9.5, 0.0], [0.0, 0.0, 26.046]], "sites_fractional": [["W", 0.1606, 0.6504, 0.0609], ["S", 0.8273, 0.3172, 0.0011], ["S", 0.8268, 0.3179, 0.1211], ["W", 0.3267, 0.9833, 0.0613], ["S", 0.9936, 0.65, 0.0007], ["S", 0.9939, 0.6512, 0.1205], ["W", 0.1601, 0.1499, 0.0615], ["S", 0.8269, 0.8173, 0.0005], ["S", 0.8262, 0.8155, 0.1196], ["W", 0.3268, 0.484, 0.0613], ["S", 0.9942, 0.1507, 0.0013], ["S", 0.9929, 0.15, 0.1209], ["W", 0.4939, 0.8182, 0.0614], ["S", 0.1608, 0.4833, 0.0011], ["S", 0.1606, 0.4845, 0.1212], ["W", 0.4938, 0.3174, 0.0616], ["S", 0.1609, 0.9847, 0.0011], ["S", 0.159, 0.9827, 0.121], ["W", 0.6598, 0.6501, 0.0605], ["S", 0.3267, 0.316, 0.0023], ["S", 0.3269, 0.3177, 0.1214], ["W", 0.8266, 0.9837, 0.0608], ["S", 0.4935, 0.6514, 0.0016], ["S", 0.4943, 0.6509, 0.121], ["W", 0.661, 0.1506, 0.0611], ["S", 0.3275, 0.8174, 0.0011], ["S", 0.3266, 0.817, 0.1212], ["W", 0.8273, 0.4838, 0.061], ["S", 0.4937, 0.151, 0.0016], ["S", 0.4944, 0.1508, 0.1212], ["W", 0.9939, 0.8169, 0.0605], ["S", 0.6599, 0.483, 0.0011], ["S", 0.661, 0.485, 0.1207], ["W", 0.9937, 0.3176, 0.0613], ["S", 0.6606, 0.9844, 0.0009], ["S", 0.6614, 0.9846, 0.1211], ["Ti", 0.4279, 0.5278, 0.3812], ["O", 0.5777, 0.4094, 0.8811], ["O", 0.6049, 0.9714, 0.4159], ["Ti", 0.236, 0.7796, 0.4316], ["O", 0.798, 0.4157, 0.4511], ["O", 0.0542, 0.6648, 0.5687], ["O", 0.8629, 0.1252, 0.8578], ["O", 0.9868, 0.0692, 0.3208], ["Ti", 0.0153, 0.9786, 0.615], ["Ti", 0.1512, 0.7108, 0.6288], ["O", 0.0934, 0.3441, 0.3172], ["Ti", 0.1303, 0.5218, 0.3349], ["O", 0.7834, 0.4417, 0.651], ["O", 0.1629, 0.4881, 0.8596], ["O", 0.3619, 0.7339, 0.4466], ["Ti", 0.704, 0.146, 0.3065], ["O", 0.858, 0.815, 0.6119], ["Ti", 0.4968, 0.3634, 0.8183], ["O", 0.3026, 0.6349, 0.643], ["O", 0.3341, 0.6094, 0.5442], ["O", 0.8342, 0.173, 0.353], ["Si", 0.6964, 0.6953, 0.6215], ["Ti", 0.0508, 0.4718, 0.805], ["Ti", 0.4474, 0.7706, 0.5777], ["O", 0.8321, 0.1987, 0.5183], ["O", 0.3673, 0.0948, 0.5647], ["O", 0.1376, 0.2375, 0.878], ["Ti", 0.2291, 0.3476, 0.7416], ["O", 0.5223, 0.0783, 0.2509], ["Ti", 0.3787, 0.476, 0.5179], ["Si", 0.1289, 0.7825, 0.7588], ["Ti", 0.8809, 0.1326, 0.6801], ["Si", 0.8732, 0.4884, 0.2777], ["O", 0.1318, 0.316, 0.6743], ["O", 0.2723, 0.2101, 0.7399], ["O", 0.975, 0.0141, 0.6869], ["O", 0.828, 0.5399, 0.3319], ["O", 0.0419, 0.5523, 0.2799], ["Ti", 0.7244, 0.6865, 0.4706], ["O", 0.5719, 0.1365, 0.3525], ["O", 0.3535, 0.9575, 0.4079], ["Si", 0.0134, 0.1585, 0.8343], ["O", 0.731, 0.8196, 0.7632], ["O", 0.1945, 0.7385, 0.7081], ["O", 0.4883, 0.7681, 0.7415], ["O", 0.5148, 0.3094, 0.6273], ["O", 0.3348, 0.8529, 0.6076], ["O", 0.8839, 0.7069, 0.506], ["O", 0.9791, 0.4296, 0.3811], ["O", 0.0692, 0.2821, 0.7895], ["O", 0.0551, 0.2142, 0.4082], ["Si", 0.5217, 0.0598, 0.4077], ["Ti", 0.2296, 0.0474, 0.5095], ["Si", 0.2508, 0.4051, 0.8653], ["Ti", 0.3552, 0.2589, 0.5913], ["O", 0.6041, 0.5302, 0.7819], ["O", 0.92, 0.9304, 0.222], ["O", 0.5671, 0.6782, 0.4222], ["O", 0.3887, 0.5135, 0.7147], ["O", 0.1258, 0.6848, 0.3754], ["O", 0.9247, 0.0901, 0.6019], ["Si", 0.6711, 0.4144, 0.6054], ["O", 0.7994, 0.7677, 0.3131], ["O", 0.8064, 0.6568, 0.407], ["O", 0.3384, 0.3286, 0.3775], ["O", 0.3657, 0.4807, 0.9103], ["O", 0.1811, 0.5118, 0.7508], ["Ti", 0.5802, 0.6371, 0.7384], ["Ti", 0.9266, 0.9282, 0.7521], ["Ti", 0.6608, 0.9517, 0.7454], ["O", 0.577, 0.5378, 0.3431], ["O", 0.5624, 0.1593, 0.4589], ["O", 0.0819, 0.3446, 0.5653], ["Ti", 0.2272, 0.2594, 0.4309], ["Si", 0.9203, 0.2166, 0.5694], ["Ti", 0.7386, 0.1809, 0.8363], ["O", 0.8635, 0.3604, 0.8192], ["O", 0.5877, 0.7463, 0.6053], ["O", 0.6318, 0.1821, 0.8901], ["O", 0.2235, 0.1294, 0.6328], ["O", 0.3484, 0.4249, 0.5978], ["Si", 0.7447, 0.6289, 0.3478], ["O", 0.3117, 0.4539, 0.4523], ["O", 0.1249, 0.8673, 0.6383], ["O", 0.0692, 0.6459, 0.7965], ["O", 0.6166, 0.0456, 0.7917], ["O", 0.8256, 0.5492, 0.2293], ["O", 0.735, 0.8463, 0.4846], ["O", 0.3107, 0.2709, 0.5192], ["O", 0.5396, 0.255, 0.7769], ["O", 0.8452, 0.2532, 0.6175], ["Si", 0.0307, 0.7117, 0.5124], ["O", 0.1805, 0.8571, 0.4964], ["O", 0.3214, 0.5834, 0.3476], ["O", 0.3447, 0.1671, 0.834], ["O", 0.0013, 0.8122, 0.7448], ["O", 0.078, 0.0017, 0.5477], ["O", 0.5295, 0.8817, 0.5252], ["Ti", 0.7206, 0.2742, 0.495], ["Ti", 0.9314, 0.5465, 0.4066], ["O", 0.5599, 0.551, 0.5059], ["O", 0.2074, 0.0866, 0.4453], ["Ti", 0.5621, 0.8296, 0.4585], ["O", 0.2588, 0.9247, 0.7815], ["O", 0.676, 0.6524, 0.6817], ["Ti", 0.8451, 0.9367, 0.2836], ["O", 0.396, 0.0585, 0.6932], ["O", 0.6933, 0.347, 0.5536], ["Si", 0.8906, 0.3843, 0.6581], ["O", 0.7848, 0.3188, 0.2742], ["O", 0.6803, 0.5606, 0.5914], ["O", 0.0138, 0.0207, 0.8121], ["O", 0.8557, 0.0728, 0.7502], ["O", 0.7208, 0.9993, 0.2755], ["O", 0.8875, 0.3014, 0.7091], ["O", 0.3388, 0.4092, 0.8133], ["O", 0.0487, 0.5066, 0.6435], ["Ti", 0.3644, 0.1105, 0.7588], ["Ti", 0.3146, 0.0082, 0.632], ["Ti", 0.3156, 0.6523, 0.7138], ["O", 0.6912, 0.0102, 0.6784], ["Ti", 0.1945, 0.4373, 0.6207], ["O", 0.0511, 0.6225, 0.4663], ["Si", 0.9955, 0.2041, 0.3506], ["H", 0.4755, 0.1308, 0.2586], ["H", 0.9617, 0.0111, 0.1995], ["H", 0.5417, 0.0891, 0.2145], ["H", 0.8716, 0.6498, 0.2257], ["H", 0.5322, 0.115, 0.8905], ["H", 0.4458, 0.4659, 0.9102], ["H", 0.6054, 0.3461, 0.8965], ["H", 0.2526, 0.1391, 0.8477]]}, "structure_after_r2scan": {"lattice_angstrom": [[10.97, 0.0, 0.0], [-5.485, 9.5, 0.0], [0.0, 0.0, 26.046]], "sites_fractional": [["W", 0.157, 0.6385, 0.0648], ["S", 0.8237, 0.3055, 0.0047], ["S", 0.8238, 0.306, 0.1255], ["W", 0.3228, 0.9712, 0.0652], ["S", 0.9899, 0.6382, 0.0046], ["S", 0.9907, 0.6389, 0.1249], ["W", 0.1568, 0.1381, 0.0652], ["S", 0.8229, 0.805, 0.0046], ["S", 0.8226, 0.8037, 0.125], ["W", 0.3233, 0.4718, 0.0652], ["S", 0.9899, 0.1385, 0.0049], ["S", 0.9899, 0.1391, 0.1249], ["W", 0.4903, 0.8058, 0.0654], ["S", 0.1571, 0.4717, 0.0047], ["S", 0.1568, 0.4723, 0.1253], ["W", 0.4899, 0.3053, 0.0654], ["S", 0.1568, 0.9719, 0.0047], ["S", 0.1562, 0.971, 0.1254], ["W", 0.6564, 0.6382, 0.065], ["S", 0.3232, 0.3042, 0.0054], ["S", 0.3231, 0.3051, 0.1256], ["W", 0.8229, 0.9713, 0.0651], ["S", 0.4904, 0.6397, 0.0055], ["S", 0.4901, 0.6385, 0.1256], ["W", 0.6576, 0.1389, 0.0651], ["S", 0.3239, 0.8054, 0.0048], ["S", 0.3228, 0.8048, 0.1255], ["W", 0.8233, 0.4719, 0.0651], ["S", 0.4898, 0.1383, 0.0052], ["S", 0.4902, 0.1381, 0.1254], ["W", 0.9899, 0.8051, 0.0648], ["S", 0.6563, 0.4714, 0.0049], ["S", 0.6566, 0.4718, 0.1253], ["W", 0.9902, 0.306, 0.065], ["S", 0.6568, 0.972, 0.0048], ["S", 0.6572, 0.9722, 0.1257], ["Ti", 0.4347, 0.5302, 0.3788], ["O", 0.576, 0.4112, 0.8791], ["O", 0.6056, 0.9753, 0.4149], ["Ti", 0.2377, 0.7794, 0.4294], ["O", 0.799, 0.4153, 0.4495], ["O", 0.0575, 0.6668, 0.5668], ["O", 0.8605, 0.1253, 0.8546], ["O", 0.9863, 0.0611, 0.3306], ["Ti", 0.0125, 0.9827, 0.6117], ["Ti", 0.1511, 0.7164, 0.6276], ["O", 0.0964, 0.3364, 0.32], ["Ti", 0.136, 0.5168, 0.334], ["O", 0.7771, 0.443, 0.6494], ["O", 0.1623, 0.4915, 0.8591], ["O", 0.3659, 0.7364, 0.4441], ["Ti", 0.7094, 0.1421, 0.3077], ["O", 0.8541, 0.8193, 0.6076], ["Ti", 0.4959, 0.3705, 0.8164], ["O", 0.2989, 0.6405, 0.6408], ["O", 0.3348, 0.6198, 0.5414], ["O", 0.8359, 0.1736, 0.3571], ["Si", 0.694, 0.6996, 0.6195], ["Ti", 0.0524, 0.4796, 0.8048], ["Ti", 0.4479, 0.7794, 0.5753], ["O", 0.8287, 0.2007, 0.5165], ["O", 0.3648, 0.1005, 0.5613], ["O", 0.1352, 0.2392, 0.875], ["Ti", 0.2275, 0.3546, 0.7407], ["O", 0.525, 0.0627, 0.2546], ["Ti", 0.3805, 0.4873, 0.5155], ["Si", 0.1281, 0.7878, 0.7573], ["Ti", 0.8806, 0.1383, 0.6777], ["Si", 0.877, 0.4811, 0.2774], ["O", 0.1278, 0.3202, 0.6729], ["O", 0.2666, 0.2144, 0.7377], ["O", 0.9732, 0.0165, 0.6835], ["O", 0.8327, 0.5322, 0.3323], ["O", 0.0459, 0.5448, 0.2795], ["Ti", 0.7288, 0.6928, 0.4678], ["O", 0.5749, 0.1397, 0.3517], ["O", 0.3527, 0.9571, 0.4052], ["Si", 0.0118, 0.1618, 0.8312], ["O", 0.7305, 0.8269, 0.762], ["O", 0.1945, 0.7446, 0.7067], ["O", 0.4886, 0.7754, 0.7392], ["O", 0.5083, 0.3109, 0.6241], ["O", 0.3347, 0.8602, 0.6058], ["O", 0.8855, 0.7075, 0.5043], ["O", 0.9879, 0.4278, 0.3821], ["O", 0.0667, 0.2876, 0.7872], ["O", 0.0603, 0.2221, 0.4136], ["Si", 0.5208, 0.0623, 0.4063], ["Ti", 0.2289, 0.0462, 0.5067], ["Si", 0.2491, 0.4072, 0.8647], ["Ti", 0.3502, 0.2643, 0.5874], ["O", 0.602, 0.5397, 0.7807], ["O", 0.9521, 0.9577, 0.2261], ["O", 0.5746, 0.6841, 0.419], ["O", 0.3879, 0.5205, 0.7123], ["O", 0.1289, 0.6824, 0.3736], ["O", 0.9251, 0.0967, 0.5994], ["Si", 0.6661, 0.4167, 0.6035], ["O", 0.8113, 0.7605, 0.3088], ["O", 0.8123, 0.6589, 0.4051], ["O", 0.3414, 0.3319, 0.3772], ["O", 0.3623, 0.4784, 0.9101], ["O", 0.1825, 0.5197, 0.7504], ["Ti", 0.5798, 0.6453, 0.7364], ["Ti", 0.9256, 0.9315, 0.7489], ["Ti", 0.6631, 0.9601, 0.744], ["O", 0.5839, 0.5363, 0.3417], ["O", 0.5569, 0.1612, 0.4576], ["O", 0.0795, 0.3532, 0.5637], ["Ti", 0.2358, 0.2675, 0.4325], ["Si", 0.9188, 0.2226, 0.5674], ["Ti", 0.741, 0.1881, 0.8349], ["O", 0.864, 0.3662, 0.817], ["O", 0.5832, 0.7492, 0.6044], ["O", 0.6389, 0.1947, 0.8893], ["O", 0.2198, 0.1355, 0.6297], ["O", 0.3443, 0.4307, 0.5955], ["Si", 0.7519, 0.6259, 0.3459], ["O", 0.3209, 0.4672, 0.4493], ["O", 0.1223, 0.8722, 0.6356], ["O", 0.0711, 0.6536, 0.7959], ["O", 0.6188, 0.0564, 0.789], ["O", 0.8263, 0.5434, 0.231], ["O", 0.7426, 0.854, 0.4816], ["O", 0.3105, 0.2818, 0.5153], ["O", 0.5364, 0.2636, 0.7735], ["O", 0.8449, 0.2583, 0.6161], ["Si", 0.0315, 0.7107, 0.5103], ["O", 0.1798, 0.8573, 0.4939], ["O", 0.3289, 0.5852, 0.3444], ["O", 0.3431, 0.1745, 0.8315], ["O", 0.9989, 0.8139, 0.7418], ["O", 0.0778, 0.0077, 0.5444], ["O", 0.5341, 0.8886, 0.5227], ["Ti", 0.7171, 0.2756, 0.4933], ["Ti", 0.9364, 0.544, 0.4047], ["O", 0.5628, 0.5646, 0.5045], ["O", 0.2183, 0.0935, 0.4429], ["Ti", 0.5659, 0.8326, 0.4565], ["O", 0.2563, 0.9316, 0.7798], ["O", 0.679, 0.6608, 0.6801], ["Ti", 0.8601, 0.9385, 0.2857], ["O", 0.3904, 0.0644, 0.691], ["O", 0.6922, 0.3514, 0.5519], ["Si", 0.8866, 0.3884, 0.657], ["O", 0.7925, 0.3119, 0.2739], ["O", 0.6735, 0.5623, 0.59], ["O", 0.0148, 0.0259, 0.8082], ["O", 0.8577, 0.0795, 0.7475], ["O", 0.7344, 0.9985, 0.2792], ["O", 0.883, 0.3036, 0.7075], ["O", 0.336, 0.4145, 0.8117], ["O", 0.045, 0.512, 0.6435], ["Ti", 0.3604, 0.1178, 0.7572], ["Ti", 0.3113, 0.0153, 0.6298], ["Ti", 0.3159, 0.6584, 0.712], ["O", 0.6916, 0.014, 0.6763], ["Ti", 0.1914, 0.442, 0.6199], ["O", 0.0536, 0.6211, 0.465], ["Si", 0.9959, 0.2016, 0.3559], ["H", 0.4607, 0.0917, 0.2674], ["H", 0.9896, 0.0408, 0.2047], ["H", 0.5358, 0.0829, 0.2183], ["H", 0.864, 0.6438, 0.23], ["H", 0.5487, 0.1162, 0.899], ["H", 0.4414, 0.462, 0.9111], ["H", 0.6061, 0.348, 0.8934], ["H", 0.2524, 0.1457, 0.8466]]}, "definitions": "The barrier for holes is the channel's valence edge less the insulator's, and that for electrons is the insulator's conduction edge less the channel's. By our own rule, the glass's valence edge passes over one filled level for every 20 anions, which in oxides usually puts it 0.2 to 0.7 eV under the highest, and with nitrogen can put it further. Its conduction edge passes over up to as many empty levels that are spread over fewer than ten atoms.", "run_times": ["r²SCAN and HSE06 on the channel in our DFT code, 2 runs (3 to 12 atoms): 22 to 28 s each on 16 vCPUs (AMD EPYC, Intel Xeon).", "melt, quench and vibrations of the glass with PET-MAD, 6 runs (108 atoms): 1,566 to 6,342 s each on 4 vCPUs (AMD EPYC, Intel Xeon).", "r²SCAN relaxation of the glass in our DFT code, 6 runs (108 atoms): 240 to 844 s each on 16 vCPUs (AMD EPYC, Intel Xeon).", "levels of the glass in our DFT code, once with HSE06 and twice with dielectric-dependent PBE0, 6 runs (108 atoms): 323 to 597 s each on 16 vCPUs (AMD EPYC, Intel Xeon).", "melt and quench of the film with PET-MAD, 16 runs (132 atoms): 2,001 to 2,601 s each on 4 vCPUs (AMD EPYC).", "relaxation of the sheet on the film with PET-MAD and D3, 16 runs (168 atoms): 428 to 1,498 s each on 4 vCPUs (AMD EPYC).", "r²SCAN+rVV10 relaxation of the stack in our DFT code, 16 runs (168 atoms): 64 to 154 s each on 16 vCPUs (AMD EPYC, Intel Xeon)."]}